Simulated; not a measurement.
{"formula": "BaAl4O7", "space_group": "Pmn2_1", "property": "lattice thermal conductivity", "of": {"temperature_K": 300}, "method": {"name": "the phonons' Boltzmann equation with three-phonon, four-phonon and isotope scattering, and wave-like tunnelling between branches, on forces from r²SCAN", "program": "The DFT code, phono3py 4.13 and FourPhonon 1.3, with our own scripts for the force constants", "known_error": "In our test of r²SCAN near 300 K on 44 crystals that are bonded in three dimensions, it lay typically 13% above single crystals' measured values and 50% above polycrystals', and one in ten was off by a factor of 2."}, "notes": ["The crystal is taken as perfectly ordered, and any mixing of its elements on one kind of site, as in a solid solution, would usually lower the conductivity, and greatly if their masses differ widely.", "The conductivity is a mean over directions, for the perfect lattice as it is at 0 K, whether or not that survives to this temperature.", "The force constants were fitted to the forces in 70 randomly displaced supercells, with Born charges found by perturbation theory with r²SCAN.", "The strongest bonds set the cubic forces' share, which says little of a loosely held atom.", "The carriers' medians are weighted by the heat that each mode carries, and that of the free path needn't be the product of the other two. These medians follow whichever modes still carry the heat, so more scattering can raise them.", "The carriers' speed along a direction is only its part that way, and the figures that name no direction are of the mean.", "Branches are counted from the lowest at each wavevector.", "The phonons' mesh has 243 wavevectors, and a listed mode's share of the heat is that of all its equivalent wavevectors together. The modes nearest Γ also stand for the longer waves that the mesh misses, so their shares, and those of the lowest frequencies, depend on the mesh.", "Tunnelling between branches is in the conductivity, and is left out of the shares of the heat and of the medians.", "Wavevectors q are in the reciprocal axes of the conventional cell.", "The remaining notes are on the crystal's structure and ground state.", "The gap in r²SCAN is typically 20 to 30% too narrow, by our tests."], "caution": "The crystal's structure or ground state is in some doubt; see the notes after the results.", "values": {"conductivity_W_per_m_K": 2.5, "conductivity_by_axis_W_per_m_K": {"a": 1.6, "b": 2.9, "c": 3.2}, "isotopically_pure_conductivity_W_per_m_K": 2.6, "conductivity_in_100_nm_grains_W_per_m_K": 2.4, "conductivity_by_axis_within_one_100_nm_grain_W_per_m_K": {"a": 1.4, "b": 2.7, "c": 3.0}, "frequency_below_which_heat_is_carried_in_100_nm_grains_cm-1": {"50%": 260, "90%": 509}, "percent_of_heat_by_the_lowest_three_branches_in_100_nm_grains": 17, "lattice_thermal_diffusivity_mm2_per_s": 1.2, "isochoric_heat_capacity_MJ_per_m3_K": 2.07, "heat_carriers": {"median_free_path_nm": 3.0, "median_speed_km_per_s": 2.1, "median_lifetime_ps": 1.6, "percent_of_heat_capacity_that_carries_half_the_heat": 11}, "heat_carriers_along_the_best_direction": {"median_speed_km_per_s": 1.8, "median_lifetime_ps": 1.6, "percent_of_heat_capacity_that_carries_half_the_heat": 6.5}, "heat_carriers_along_the_worst_direction": {"median_speed_km_per_s": 1.3, "median_lifetime_ps": 1.7, "percent_of_heat_capacity_that_carries_half_the_heat": 2.8}, "frequency_below_which_heat_is_carried_cm-1": {"50%": 241, "90%": 501}, "percent_of_heat_by_frequency_cm-1": {"0 to 100": 27, "100 to 200": 14, "200 to 300": 20, "300 to 400": 19, "400 to 500": 10, "500 to 600": 5, "600 to 700": 2, "over 700": 3}, "percent_of_heat_by_branch": {"1": 8, "2": 10, "3": 3, "4": 1, "5": 2, "6": 1, "7 to 72": 75}, "modes_that_carry_the_most_heat": [{"branch": 3, "at": "q = (0, 1/9, 0)", "equivalent_wavevectors": 2, "frequency_cm-1": 36, "speed_km_per_s": 4.3, "lifetime_ps": 11, "percent_of_heat": 1.7}, {"branch": 2, "at": "q = (0, 1/9, 0)", "equivalent_wavevectors": 2, "frequency_cm-1": 23, "speed_km_per_s": 3.1, "lifetime_ps": 22, "percent_of_heat": 1.6}, {"branch": 2, "at": "q = (1/3, 0, 0)", "equivalent_wavevectors": 2, "frequency_cm-1": 28, "speed_km_per_s": 3.1, "lifetime_ps": 14, "percent_of_heat": 1.5}, {"branch": 2, "at": "q = (0, 0, 1/9)", "equivalent_wavevectors": 2, "frequency_cm-1": 25, "speed_km_per_s": 3.1, "lifetime_ps": 17, "percent_of_heat": 1.5}, {"branch": 1, "at": "q = (1/3, 1/9, 0)", "equivalent_wavevectors": 4, "frequency_cm-1": 36, "speed_km_per_s": 2.9, "lifetime_ps": 8.3, "percent_of_heat": 1.2}, {"branch": 2, "at": "q = (1/3, 1/9, 0)", "equivalent_wavevectors": 4, "frequency_cm-1": 37, "speed_km_per_s": 2.8, "lifetime_ps": 9.1, "percent_of_heat": 1.2}, {"branch": 1, "at": "q = (0, 1/9, 0)", "equivalent_wavevectors": 2, "frequency_cm-1": 20, "speed_km_per_s": 2.8, "lifetime_ps": 18, "percent_of_heat": 1.1}, {"branch": 2, "at": "q = (1/3, 1/9, 1/9)", "equivalent_wavevectors": 8, "frequency_cm-1": 43, "speed_km_per_s": 2.5, "lifetime_ps": 6.3, "percent_of_heat": 1.1}], "heat_capacity_weighted_anharmonic_linewidth_percent_of_frequency": 2.3, "cubic_forces_at_classical_thermal_displacements_percent_of_harmonic": 15, "four_phonon_percent_of_heat_carrying_phonons_scattering": 10, "tunnelling_percent_of_conductivity": 17}, "structure": {"cell": {"a": 12.823, "b": 5.151, "c": 4.902}, "sites": [["Ba", "2a", 0, 0.1774, 0], ["Al", "4b", 0.1188, 0.6794, 0.4802], ["Al", "4b", 0.2495, 0.1781, 0.4708], ["O", "2a", 0, 0.7966, 0.3668], ["O", "4b", 0.1324, 0.735, 0.8288], ["O", "4b", 0.1365, 0.3515, 0.4076], ["O", "4b", 0.2232, 0.8641, 0.3259]], "relaxed_in": "r²SCAN", "starting_structure": "a calculated one from the Alexandria database"}, "ground_state": {"method": "r²SCAN", "program": "dft", "energy_above_hull_meV_per_atom": 38, "magnetic_order": "none"}, "notes_on_the_results": {"notes": ["The conductivity would be 11% higher without four-phonon scattering, and unchanged in the relaxation-time approximation.", "Our own correction for the longest sound waves, which phono3py's mesh samples poorly, gives 6% of the conductivity.", "The grains' walls are taken to scatter every phonon. The conductivity in grains includes 0.42 W/(m K) of tunnelling, which was calculated again with the walls' scattering added to the modes' widths. The values by axis within one grain include tunnelling.", "Tunnelling isn't calculated again for the mean values without four-phonon scattering and with one isotope of each element, but is held at 0.42 W/(m K).", "By the fitted force constants, the lowest optical mode at Γ is 51 cm⁻¹, moving the atoms mostly along b, with 96% of its kinetic energy on Ba; and the lowest mode of the waves that double the cell, at q = (1/2, 0, 0), is 35 cm⁻¹, moving the atoms mostly along b, with 61% of its kinetic energy on Ba, 20% on O and 19% on Al. Under 40 cm⁻¹ the fit can be off by tens of cm⁻¹, and can hide a weak instability. A mode can be low because its atoms are heavy, so these shares needn't show which atom is held most loosely.", "A separate calculation of its harmonic spectrum, by frozen waves, found no imaginary mode at its own wavevectors.", "The remaining notes are on the crystal's structure and ground state.", "Another structure of this formula, one built by analogy with a form of SrAl₄O₇, in space group C2/c, lies 21 meV per atom below the crystal."]}, "run_times": {"this_property": ["Drawing of randomly displaced supercells: 2 s on 4 vCPUs (AMD EPYC).", "r²SCAN single point, 72 runs: from 7 s (72 atoms, 4 k-points) to 38 s (120 atoms, 2×2×2 k-mesh) on 16 vCPUs, summing to 15 min.", "r²SCAN single point, 2 runs (72 atoms, 3 k-points): 17 to 18 s each on 4 vCPUs (AMD EPYC).", "r²SCAN DFPT permittivity and Born charges with their ground state (24 atoms, 32 k-points, further k-points of its own for the field's response): 19 s on 16 vCPUs (AMD EPYC).", "phono3py and FourPhonon, phonon Boltzmann transport with three-phonon scattering and randomly sampled four-phonon processes, after a fit of force constants to given forces (24 atoms, 243 three-phonon q-points): 8.1 min on 16 vCPUs (Intel Xeon).", "Together these used 6.3 vCPU-hours."]}}